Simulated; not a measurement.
{"material": "amorphous Ge₁₇Si₁₅As₈Se₆₀", "nominal_atomic_percent": {"As": 8.0, "Ge": 17.0, "Se": 60.0, "Si": 15.0}, "how_its_cells_were_made": "A learned potential (a NEP) cooled 6 melts of about 100 atoms (starting temperature 1200 K) at 0.7 K/ps, under 0.3 GPa, and another, PET-MAD, annealed them. VASP, in r²SCAN+rVV10 without spin, then relaxed each glass's atoms and volume at 0 K. The melts were cooled under a load, which was chosen to bring six trial glasses near their measured densities. So fast a quench leaves more disorder than a real glass has, and the composition may really crystallise or unmix.", "cell": "Number 4 of 6. One cell's values scatter about the glass's.", "atoms_in_the_cell": {"As": 8, "Ge": 17, "Se": 60, "Si": 15}, "structure": {"method": "A learned potential's quench, last relaxed in r²SCAN+rVV10 by our DFT code.", "cubic_cell_side_angstrom": 14.507, "positions_angstrom": {"As": [[11.12, 11.75, 7.11], [4.43, 9.61, 11.94], [2.11, 8.63, 11.7], [2.72, 6.32, 10.97], [9.03, 3.22, 4.39], [10.99, 5.06, 1.1], [5.3, 8.63, 3.91], [2.11, 9.52, 9.37]], "Ge": [[1.49, 6.38, 7.52], [7.26, 12.27, 0.92], [3.86, 5.8, 5.71], [10.73, 4.76, 3.5], [7.6, 12.9, 3.23], [12.69, 8.03, 6.57], [1.9, 5.04, 13.04], [9.97, 8.8, 8.46], [8.6, 2.66, 7.46], [0.3, 1.64, 10.2], [0.84, 12.82, 1.64], [10.16, 11.21, 10.97], [9.73, 6.74, 4.43], [7.05, 4.66, 3.75], [11.28, 4.77, 6.81], [2.51, 13.16, 9.21], [4.35, 1.03, 11.91]], "Se": [[1.0, 0.39, 7.83], [7.12, 14.24, 14.13], [5.55, 1.39, 7.1], [3.75, 11.85, 12.62], [12.58, 0.98, 5.6], [9.24, 11.33, 8.59], [4.44, 10.21, 9.62], [14.49, 0.25, 2.66], [0.82, 11.47, 9.92], [3.51, 7.0, 3.72], [12.62, 5.99, 12.5], [12.29, 6.38, 8.23], [7.33, 4.29, 13.77], [6.0, 12.29, 7.39], [11.18, 12.85, 3.28], [0.61, 6.11, 9.74], [11.02, 2.89, 8.11], [5.08, 6.88, 0.02], [12.23, 7.07, 1.65], [5.79, 14.18, 4.08], [11.16, 0.24, 14.44], [12.73, 3.44, 0.86], [3.66, 7.31, 7.55], [9.42, 11.58, 0.16], [6.88, 7.01, 11.11], [12.12, 13.31, 8.62], [12.34, 9.83, 8.17], [11.04, 8.69, 4.91], [4.53, 2.91, 10.25], [13.45, 9.21, 13.56], [12.66, 4.65, 4.86], [11.21, 2.98, 11.82], [5.79, 10.41, 0.84], [4.1, 10.66, 4.6], [1.03, 6.18, 0.46], [7.97, 10.89, 4.42], [7.78, 6.85, 3.01], [3.22, 13.05, 1.7], [0.44, 7.98, 6.0], [8.12, 2.21, 9.74], [5.31, 3.73, 2.42], [0.51, 3.04, 12.73], [7.72, 10.72, 11.43], [14.08, 12.27, 5.57], [5.98, 4.77, 5.89], [9.54, 14.09, 11.45], [14.42, 10.81, 2.55], [8.65, 7.94, 14.0], [2.04, 0.13, 11.24], [2.53, 9.38, 0.58], [13.41, 14.46, 11.54], [1.98, 4.41, 6.24], [9.45, 1.64, 2.62], [9.11, 5.75, 6.51], [5.73, 13.99, 10.43], [8.99, 14.42, 6.16], [6.36, 8.52, 6.17], [3.48, 3.52, 14.06], [0.3, 12.37, 13.89], [10.47, 8.43, 10.91]], "Si": [[9.31, 13.66, 13.7], [0.42, 10.32, 0.36], [7.02, 6.51, 13.34], [13.55, 7.05, 14.29], [11.44, 0.72, 12.22], [6.07, 10.75, 5.71], [3.75, 11.31, 0.31], [8.38, 8.6, 11.81], [6.0, 1.44, 9.4], [5.33, 4.63, 0.32], [9.45, 14.24, 3.86], [12.9, 3.81, 13.13], [6.63, 14.14, 6.18], [13.63, 14.0, 7.04], [13.06, 13.8, 4.18]]}}, "density": {"method": "The volume that VASP's r²SCAN+rVV10 gave after the learned potential's quench.", "known_error": "It was about 4% under the measured density in 32 chalcogenide glasses and films.", "g_per_cm3": 3.8}, "thermal_conductivity": {"method": "Calculated by the harmonic theory of Allen and Feldman, in r²SCAN+rVV10 without spin, by our plane-wave PAW DFT code. That relaxed the cell's atoms again at its volume, to 0.003 eV/Å, and found its force constants by perturbation theory, at 300 eV and Γ. They were interpolated to 4×4×4 wavevectors, with the long-ranged forces of the Born charges. A mode's diffusivity sums its couplings to the others by the heat flux, and we gave that sum's delta function a Gaussian's standard deviation of 0.45 meV, which is four spacings of the lower half of the modes. The modes have Bose–Einstein statistics, and the structure is frozen at every temperature. Anharmonicity, the long free paths of sound waves, any electrons' heat and a film's interfaces are left out.", "known_error": "It usually reads low, and it failed its check on changes. For about 35 chalcogenide glasses and films at room temperature, it gave a median of about 0.75 of the measured value, and 0.6 to 1.15 for eight in ten. Most bulk selenides read about 0.7, as did Ge₂Sb₂Te₅, the best-measured film, while one laboratory's films and two Te-rich glasses mostly read high. It followed the changes among bulk Ge–Ga–Se glasses, but among like tellurides it did worse than assuming none. Other temperatures are unchecked, and many such glasses soften or crystallise below 600 K.", "at_300_k_w_per_m_k": 0.154, "along_x_y_and_z_at_300_k_w_per_m_k": [0.161, 0.148, 0.151], "by_temperature_w_per_m_k": {"100 K": 0.134, "150 K": 0.144, "200 K": 0.149, "250 K": 0.152, "300 K": 0.154, "400 K": 0.155, "500 K": 0.156, "600 K": 0.157}}, "dielectric_response": {"method": "Perturbation theory in r²SCAN+rVV10 by our DFT code, on one shifted k-point, with the ions' part from the harmonic modes at Γ. One soft mode can dominate that part in a cell.", "known_error": "These weren't checked against measurements, and defect levels in a quenched cell's gap can inflate them. In 99 chalcogenide cells the electronic constant was a median 6% above that of a method in VASP, and the static one 9%.", "electronic_dielectric_constant": 5.86, "static_dielectric_constant": 8.35, "mean_born_charges_e": {"As": 0.9, "Ge": 2.03, "Se": -1.28, "Si": 2.33}}, "run_times": ["r²SCAN+rVV10 relaxation, perturbation theory with a field and Allen–Feldman sums in our DFT code (100 atoms): 983 s on 16 vCPUs (AMD EPYC)."]}